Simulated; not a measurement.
{"material": "amorphous Hf₆₆Nb₃₄ oxide", "nominal_atomic_percent": {"Hf": 20.82, "Nb": 10.73, "O": 68.45}, "how_its_cells_were_made": "The learned potential PET-MAD-S 1.6 cooled 6 melts of about 99 atoms (starting temperature 4100 to 4400 K) at 91 to 97 K/ps, with its pressure corrected to DFT's, to 45% of their starting temperature, and then to 300 K in a few ps. VASP, in r²SCAN+rVV10 without spin, then relaxed each glass's atoms and volume at 0 K. Springs kept the hot anions from pairing. So fast a quench leaves more disorder than a real glass has, and the composition may really crystallise or unmix.", "cell": "Number 3 of 6. One cell's values scatter about the glass's.", "atoms_in_the_cell": {"Hf": 21, "Nb": 10, "O": 67}, "structure": {"method": "A learned potential's quench, last relaxed in r²SCAN+rVV10 by our DFT code.", "cubic_cell_side_angstrom": 10.926, "positions_angstrom": {"Hf": [[5.02, 4.53, 5.63], [9.14, 1.76, 0.84], [2.48, 7.51, 7.17], [1.1, 10.56, 1.54], [1.07, 4.26, 8.06], [6.14, 2.51, 1.18], [9.95, 10.85, 4.21], [3.43, 2.37, 10.54], [9.82, 10.08, 9.22], [6.28, 7.7, 7.12], [4.18, 7.42, 3.99], [1.68, 5.34, 4.23], [0.94, 4.24, 0.49], [6.59, 10.4, 10.08], [1.65, 7.23, 1.32], [9.1, 2.99, 8.71], [4.28, 10.33, 1.9], [0.21, 2.71, 5.43], [10.14, 6.39, 9.24], [4.47, 7.8, 9.93], [2.18, 10.55, 4.97]], "Nb": [[8.09, 2.65, 4.3], [1.87, 10.63, 9.29], [3.12, 2.57, 3.27], [7.93, 0.25, 6.65], [9.09, 8.92, 1.66], [6.92, 4.87, 10.11], [5.36, 10.24, 5.08], [9.23, 5.89, 5.67], [4.55, 1.32, 7.38], [6.81, 6.25, 2.65]], "O": [[7.93, 0.8, 4.61], [0.46, 9.95, 10.53], [10.87, 6.34, 4.97], [6.22, 8.7, 8.91], [9.57, 1.32, 9.83], [3.87, 10.63, 6.43], [5.97, 0.93, 6.09], [8.01, 3.23, 10.78], [9.98, 1.91, 3.91], [3.11, 6.36, 5.61], [8.76, 9.36, 3.41], [2.41, 7.07, 3.23], [6.57, 3.43, 5.0], [3.01, 1.24, 8.64], [9.94, 8.24, 8.68], [9.96, 0.1, 1.81], [7.36, 4.09, 8.5], [3.28, 1.5, 4.82], [8.11, 5.83, 3.97], [8.38, 2.02, 7.04], [3.16, 6.86, 0.15], [4.64, 1.06, 0.72], [0.49, 10.77, 8.13], [2.62, 3.17, 1.27], [10.57, 4.21, 9.62], [3.49, 4.28, 4.19], [8.21, 7.22, 6.45], [4.93, 2.65, 2.76], [5.53, 7.76, 2.5], [1.82, 8.99, 6.12], [9.36, 3.88, 5.23], [9.82, 5.25, 7.47], [5.76, 10.7, 3.32], [5.04, 8.3, 5.58], [2.77, 9.02, 9.05], [10.68, 2.9, 1.16], [8.46, 9.6, 10.85], [6.87, 9.56, 6.11], [1.23, 6.3, 8.16], [5.64, 6.19, 9.96], [10.84, 2.71, 7.51], [1.29, 3.28, 3.76], [0.78, 10.06, 3.55], [7.87, 2.65, 2.45], [7.98, 10.59, 8.47], [10.89, 8.48, 1.6], [2.19, 3.77, 9.68], [5.95, 5.79, 6.71], [2.58, 9.21, 1.39], [2.03, 0.81, 10.92], [5.12, 9.43, 0.21], [5.22, 3.38, 10.54], [1.14, 5.37, 2.17], [8.11, 7.35, 1.66], [2.66, 0.66, 2.52], [4.28, 7.34, 7.96], [5.63, 0.85, 8.82], [3.72, 9.53, 3.91], [5.46, 5.82, 4.02], [0.42, 6.28, 10.86], [8.38, 6.04, 10.1], [1.44, 4.25, 6.09], [7.19, 0.84, 0.59], [9.47, 10.35, 6.14], [6.58, 4.88, 1.42], [4.41, 3.13, 7.05], [0.65, 0.79, 5.51]]}}, "density": {"method": "The volume that VASP's r²SCAN+rVV10 gave after the learned potential's quench.", "known_error": "It was 4% from the measured density (root mean square) in 45 oxide glasses and dense films.", "g_per_cm3": 7.32}, "thermal_conductivity": {"method": "Calculated by the harmonic theory of Allen and Feldman, in r²SCAN+rVV10 without spin, by our plane-wave PAW DFT code. That relaxed the cell's atoms again at its volume, to 0.003 eV/Å, and found its force constants by perturbation theory, at 500 eV and Γ. They were interpolated to 4×4×4 wavevectors, with the long-ranged forces of the Born charges. A mode's diffusivity sums its couplings to the others by the heat flux, and we gave that sum's delta function a Gaussian's standard deviation of 1.1 meV, which is four spacings of the lower half of the modes. The modes have Bose–Einstein statistics, and the structure is frozen at every temperature. Anharmonicity, the long free paths of sound waves, any electrons' heat and a film's interfaces are left out.", "known_error": "It usually reads low, and it failed its check on films. For about 55 bulk oxide glasses at room temperature, it gave a median 0.8 of the measured value, and 0.65 to 1.1 for eight in ten. About a quarter of those were measured as diffusivities, which we multiplied by our own heat capacities. For 19 oxide and nitride films the median was 0.8 too, but that range was 0.5 to 1.6, and it predicted the changes between one laboratory's films no better than assuming none. In–Zn and In–Ga–Zn oxides read 0.45 to 0.75, and no oxide of Hf or Zr could be checked. Other temperatures are nearly unchecked, and the cold values can be much lower still, as Si₃N₄'s was at 100 K.", "at_300_k_w_per_m_k": 0.774, "along_x_y_and_z_at_300_k_w_per_m_k": [0.815, 0.733, 0.776], "by_temperature_w_per_m_k": {"100 K": 0.386, "150 K": 0.527, "200 K": 0.634, "250 K": 0.715, "300 K": 0.774, "400 K": 0.852, "500 K": 0.897, "600 K": 0.924}}, "dielectric_response": {"method": "Perturbation theory in r²SCAN+rVV10 by our DFT code, on a shifted 2×2×2 mesh, with the ions' part from the harmonic modes at Γ. One soft mode can dominate that part in a cell.", "known_error": "These weren't themselves checked against measurements. In 356 oxide cells both constants were a median 2% above those of a method in VASP, whose static constant erred by about 25% against measured oxides. That one was 1.6 to 1.8 times too high for five of nine films with much La or Zr, and only 0.4 to 0.6 of the four highest measured constants, those of Nb₂O₅, SrTa₂O₆, LaLuO₃ and a bismuth borate.", "electronic_dielectric_constant": 4.35, "static_dielectric_constant": 18.5, "mean_born_charges_e": {"Hf": 5.18, "Nb": 5.69, "O": -2.47}}, "run_times": ["r²SCAN+rVV10 relaxation, perturbation theory with a field and Allen–Feldman sums in our DFT code (98 atoms): 859 s on 16 vCPUs (AMD EPYC)."]}